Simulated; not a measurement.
{"formula": "Be5Te3Se2", "space_group": "I-4m2", "property": "point defect", "of": {"defect": "Li on Be's site", "site": ["Be", "2a", 0, 0, 0]}, "method": {"name": "HSE06 supercell at one k-point, with the atoms held where r²SCAN left them after a search in PBEsol, and corrected for its size", "program": "VASP 6.6.1, with our DFT code for the band gap and the permittivities, and pydefect 0.10.1 for the correction"}, "notes": ["Only the nearest neighbours are listed, so longer bonds may be left out.", "The remaining notes are on the crystal's structure and ground state.", "The gap in r²SCAN is typically 20 to 30% too narrow, by our tests.", "With spin–orbit coupling a gap in r²SCAN is usually too narrow, so it needn't be nearer the real one than the gap without."], "caution": "Some of these results are doubtful; see the notes after them.", "values": {"host_band_gap_eV": 2.66, "stable_charges": [0, -1], "transition_levels": [{"charges": "0/-1", "above_valence_band_eV": 0.11, "below_conduction_band_eV": 2.55, "kind": "shallow acceptor"}]}, "structure": {"cell": {"a": 3.871, "c": 27.197}, "sites": [["Be", "2a", 0, 0, 0], ["Be", "4e", 0, 0, 0.1968], ["Be", "4e", 0, 0, 0.4098], ["Te", "2c", 0, 0.5, 0.25], ["Te", "4f", 0, 0.5, 0.6437], ["Se", "4f", 0, 0.5, 0.0451]], "relaxed_in": "r²SCAN", "starting_structure": "a calculated one, made by putting other elements into a structure from the Materials Project or the Crystallography Open Database and relaxing it with the learned potential PET-OMat"}, "ground_state": {"method": "r²SCAN", "program": "our DFT code", "energy_above_hull_meV_per_atom": 34, "magnetic_order": "none"}, "notes_on_the_results": {"notes": ["Charges from +1 to −1 were calculated, in a supercell of 90 atoms whose images lie 11.6 Å apart. There, at one mean-value k-point, away from Γ, VASP relaxed ten defect structures with PBEsol, and then, with r²SCAN, the best at each charge that the defect held. A relaxation stops, often at its first step in the second functional, once it is predicted to gain under 4 meV more in the first or 8 meV in the second, and that gain is counted. One that runs out of steps may have up to 50 meV left. The size correction (after Kumagai and Oba) uses a static permittivity of 8.0 to 8.2 by axis. Of three sites it is on the one that is lowest at a charge of −1, by 0.25 and 0.55 eV in PBEsol. Its other charges were started only there, and on another site its levels may differ.", "VASP then ran HSE06 on two of the defect's structures and on the perfect cell, with the atoms held. Those are the states that were stable in r²SCAN or might become so, and the hybrid hasn't tested any other charge. The valence-band top is the perfect cell's highest level, moved by r²SCAN's step from its k-point to the true top, and the gap of 2.7 eV is HSE06's by our DFT code. These values leave out spin–orbit coupling, which narrows the ground state's gap by 0.27 eV.", "As the Fermi level rises through the gap, the defect's charge goes from 0 to −1. (0/−1) is shallow: no deeper state of its hole was found, and a hydrogen-like model with a calculated band mass of 0.53 free-electron masses binds it by roughly 0.11 eV. No positive state was found to be stable in the gap.", "Counting from the valence-band top, the study from r²SCAN's energies, in the same gap, has (0/−1) shallow, about 0.11 eV from the valence-band top by a hydrogen-like model.", "At a charge of −1, it has 4 Se at 2.46 Å, where Be had 4 Se at 2.29 Å.", "In HSE06 some of the charge is in a band at a charge of 0, so that state is left out.", "These further numbers aren't settled. A state at a charge of 0 isn't counted, since some of the charge is in a band. If it is counted, then by HSE06's own states, at 0 and −1, (0/−1) lies 0.09 eV above the valence-band top. The energy of so spread a hole depends on the cell. At its one k-point, the perfect crystal's highest filled level lies 0.20 eV below the valence-band top, and the hole gains up to 0.07 eV by exchange with itself.", "A shallow level's depth isn't the hybrid's own, since the model takes its mass and permittivity from the study in r²SCAN. HSE06 often makes so wide a gap too narrow, by a few tenths of an eV or, in the widest, by over 2 eV, so levels may lie further from one edge or both than is given, and one just inside the true gap may be missed."], "on_the_method": {"known_error": "Only two deep acceptors' levels were checked, which were 0.06 and 0.13 eV deeper than measured."}}, "run_times": {"this_property": ["Our DFT code, r²SCAN single point (10 atoms, 49 k-points): 9 s on 4 vCPUs (AMD EPYC).", "Our DFT code, HSE06 single point with band energies (10 atoms, 49 k-points, bands at 3 k-points): 67 s on 16 vCPUs (AMD EPYC).", "Our DFT code, r²SCAN single point with band energies (10 atoms, 144 k-points, bands at 4 k-points): 11 s on 4 vCPUs (AMD EPYC).", "Our DFT code, r²SCAN DFPT Γ-point phonons, permittivity and Born charges with their ground state (10 atoms, 81 k-points, further k-points of its own for the field's response): 34 s on 16 vCPUs (AMD EPYC).", "pydefect, finite-size charge corrections, 10 runs: 2 to 3 s each on 4 vCPUs (AMD EPYC), summing to 27 s.", "Its runs, timed or not, include those on the perfect crystal, and the semilocal search for the defect's structures."]}}